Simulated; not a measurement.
{"formula": "CdZnGe2As4", "space_group": "I-4", "property": "Seebeck coefficient against doping and temperature", "of": {"carriers": "electrons"}, "method": {"name": "Boltzmann equation at a constant relaxation time, on HSE06's bands with spin–orbit coupling, as our own script fitted them to its levels and r²SCAN's", "program": "The DFT code and BoltzTraP2 26.3.1", "known_error": "In our tests on 16 doped crystals with gaps under 1 eV in r²SCAN, it missed 66 measured coefficients by 20 μV/K in the median, and nine in ten by under 70."}, "notes": ["BoltzTraP2 interpolated the bands from 194 k-points that symmetry leaves distinct, and misses further points near the edges by about 2 meV.", "Each mass is that of one parabolic band with as many electrons and the same conductivity or Seebeck coefficient. Those are of the electrons alone, and count the undoped crystal's own among them.", "The values without an axis are for grains of all orientations side by side.", "While one sign of carrier conducts, the coefficient depends on how the relaxation time changes with energy, and not on its length. The second set of values has scattering in proportion to the density of states, which in doped crystals missed measurements by more, nearly always falling short, and sometimes had the wrong sign.", "Doping only moves the Fermi level in the static crystal's bands, which is crude at 10²¹ per cm³. Phonon drag and polarons are left out, and whether the crystal can be so doped or so heated isn't calculated."], "caution": "Some of these results are doubtful; see the notes after them.", "values": {"net_doping_per_cm3": [1e+18, 1e+19, 1e+20, 1e+21], "seebeck_coefficient_microvolt_per_K": {"300 K": [-134, -42, null, null], "600 K": [-220, -92, null, null], "900 K": [-293, -158, -131, null]}, "seebeck_coefficient_with_scattering_by_density_of_states_microvolt_per_K": {"300 K": [-84, -8, null, null], "600 K": [-153, -22, null, null], "900 K": [-206, -50, 54, null]}, "seebeck_coefficient_by_axis_microvolt_per_K": {"a": {"300 K": [-134, -42, null, null], "600 K": [-221, -93, null, null], "900 K": [-295, -161, -136, null]}, "c": {"300 K": [-133, -41, null, null], "600 K": [-218, -89, null, null], "900 K": [-288, -151, -119, null]}}, "conductivity_over_relaxation_time_1e18_per_ohm_m_s": {"300 K": [0.47, 3.2, null, null], "600 K": [0.41, 3.0, null, null], "900 K": [0.34, 2.6, 13, null]}, "conductivity_over_relaxation_time_by_axis_1e18_per_ohm_m_s": {"a": {"300 K": [0.46, 3.2, null, null], "600 K": [0.4, 3.0, null, null], "900 K": [0.33, 2.5, 14, null]}, "c": {"300 K": [0.49, 3.3, null, null], "600 K": [0.42, 3.1, null, null], "900 K": [0.35, 2.6, 12, null]}}, "undoped_seebeck_coefficient_microvolt_per_K": {"600 K": -429, "900 K": -278}, "undoped_seebeck_coefficient_with_scattering_by_density_of_states_microvolt_per_K": {"600 K": -563, "900 K": -363}, "undoped_seebeck_coefficient_by_axis_microvolt_per_K": {"a": {"600 K": -433, "900 K": -282}, "c": {"600 K": -423, "900 K": -270}}, "undoped_conductivity_over_relaxation_time_1e18_per_ohm_m_s": {"600 K": 0.0034, "900 K": 0.059}, "undoped_conductivity_over_relaxation_time_by_axis_1e18_per_ohm_m_s": {"a": {"600 K": 0.0033, "900 K": 0.058}, "c": {"600 K": 0.0035, "900 K": 0.061}}, "undoped_carriers_of_each_sign_per_cm3": {"600 K": 6800000000000000.0, "900 K": 1.5e+17}, "fermi_level_above_the_conduction_band_bottom_eV": {"300 K": [0.06, 0.25, null, null], "600 K": [0.02, 0.23, null, null], "900 K": [-0.05, 0.18, 0.47, null]}, "conductivity_mass_in_electron_masses": {"300 K": [0.061, 0.088, null, null], "600 K": [0.069, 0.094, null, null], "900 K": [0.085, 0.11, 0.21, null]}, "seebeck_mass_in_electron_masses": {"300 K": [0.052, 0.065, null, null], "600 K": [0.057, 0.075, null, null], "900 K": [0.072, 0.1, 0.36, null]}, "highest_power_factor_over_relaxation_time_1e10_W_per_m_K2_s": {"300 K": 3.1, "600 K": 11, "900 K": 25}, "doping_at_that_power_factor_per_cm3": {"300 K": 7e+19, "600 K": 9e+19, "900 K": 1e+20}, "seebeck_coefficient_at_that_power_factor_microvolt_per_K": {"300 K": -51, "600 K": -92, "900 K": -127}, "with_a_coefficient_of_at_least_100_microvolt_per_K": {"highest_power_factor_over_relaxation_time_1e10_W_per_m_K2_s": {"300 K": 0.84, "600 K": 2.4}, "doping_at_that_power_factor_per_cm3": {"300 K": 1e+18, "600 K": 8e+18}, "seebeck_coefficient_at_that_power_factor_microvolt_per_K": {"300 K": -136, "600 K": -100}}, "gap_of_these_bands_eV": 0.69}, "structure": {"cell": {"a": 5.818, "c": 11.29}, "sites": [["Cd", "2a", 0, 0, 0], ["Zn", "2c", 0, 0.5, 0.25], ["Ge", "2b", 0, 0, 0.5], ["Ge", "2d", 0, 0.5, 0.75], ["As", "8g", 0.2352, 0.2386, 0.6298]], "relaxed_in": "r²SCAN", "starting_structure": "a calculated one from the Open Quantum Materials Database"}, "ground_state": {"method": "r²SCAN", "program": "dft", "energy_above_hull_meV_per_atom": 10, "magnetic_order": "none"}, "notes_on_the_results": {"notes": ["The bands are r²SCAN's, corrected by a fit to HSE06's own levels at 54 k-points. Near the edges the fit misses a point that is left out of it by about 6 meV, on average.", "The bands have a gap of 0.69 eV, against a gap of 0.25 eV in r²SCAN with spin–orbit coupling. HSE06 was made self-consistent on a thin k-mesh, which can widen a narrow gap by about 0.05 eV.", "Within 0.3 eV of their bottom, the conduction bands have minima at Γ (one valley).", "The undoped values hang on the gap, and the coefficient above all on the assumption that electrons and holes have the same relaxation time. At 600 K they hold only for a perfect crystal, since a real one's defects can outnumber so few carriers. At 300 K the gap is too wide for the sums to give them.", "A null Seebeck coefficient at one doping is where the Fermi level would lie over 0.5 eV beyond the gap, which wasn't calculated.", "The highest power factor is sought among the dopings of 10¹⁷ to 10²¹ per cm³ that give the coefficient the carriers' own sign, and leave the Fermi level within 0.5 eV of the gap. At 300, 600 and 900 K it is still rising at one of those limits. At 300 and 600 K its coefficient is under 100 μV/K in size, so the carriers' own conduction of heat would leave a poor thermoelectric.", "The remaining notes are on the crystal's structure and ground state.", "In r²SCAN, a gap as narrow as this crystal's is often half the real one, or less."]}, "run_times": {"this_property": ["r²SCAN+SOC single point with band energies, 7 runs (8 atoms, 5×5×5 k-mesh): from 12 s (bands at 5 k-points) to 41 s (bands at 94 k-points) on 16 vCPUs (AMD EPYC), summing to 2.7 min.", "Gaussian-process model of a hybrid's correction to the bands, 4 runs: 2 s each on 4 vCPUs (AMD EPYC), summing to 8 s.", "HSE06+SOC single point with band energies, 3 runs (8 atoms, 16 k-points, light settings): from 2.9 min to 6.7 min (both of those: bands at 15 k-points) on 16 vCPUs (AMD EPYC), summing to 13 min.", "BoltzTraP2, band interpolation and Boltzmann transport (8 atoms, 10 bands, 194 irreducible k-points): 12 s on 4 vCPUs (AMD EPYC).", "BoltzTraP2, band interpolation and search for valleys (8 atoms, 10 bands, 194 irreducible k-points): 12 s on 4 vCPUs (AMD EPYC).", "Together these used 4.3 vCPU-hours."]}}